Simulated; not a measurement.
{"formula": "K8AlSb4", "space_group": "Fd-3m", "property": "electric field gradients and quadrupole couplings", "method": {"name": "r²SCAN+rVV10", "program": "dft", "known_error": "In our tests on 74 crystals, none a known magnet or with a U, 83 quadrupole couplings lay typically 10% from the measured ones, but small ones can be far off, and in four salts with nearly degenerate d orbitals Fe's Mössbauer splittings were mostly 1.6 to 3 times too large."}, "notes": ["The gradients are for atoms at rest. Vzz is the tensor's principal value of largest size. A coupling is the size of eQVzz/h, for the isotope's tabulated quadrupole moment Q (Stone, IAEA, INDC(NDS)-0833, 2021). A site's number counts its element's sites in the structure's order.", "Spin–orbit coupling is left out, which can move the gradients at and beside Sb. In our tests it moved some heavy elements' by next to nothing, and Bi's in Bi₂Se₃ by over half.", "The gradients are those of the magnetic state, whose order, uneven filling of the orbitals or slight distortion can give a site a gradient or an asymmetry that the structure's symmetry forbids. Where it makes a site's atoms differ, the largest is given. An NQR line leaves out the hyperfine field of that order, which would split it."], "caution": "The crystal's structure or ground state is in some doubt; see the notes after the results.", "values": {"sites": {"K1": {"Vzz_1e21_V_per_m2": -1.85, "asymmetry": 0.0, "isotope": "39K", "quadrupole_coupling_size_MHz": 2.7, "highest_NQR_line_MHz": 1.35}, "K2": {"Vzz_1e21_V_per_m2": -1.61, "asymmetry": 0.54, "isotope": "39K", "quadrupole_coupling_size_MHz": 2.34, "highest_NQR_line_MHz": 1.23}, "Al": {"Vzz_1e21_V_per_m2": 0.0}, "Sb": {"Vzz_1e21_V_per_m2": 16.8, "asymmetry": 0.0, "Vzz_axis": "along ⟨111⟩ (towards a neighbouring Al)", "isotope": "121Sb", "quadrupole_coupling_size_MHz": 220, "highest_NQR_line_MHz": 66.1}}}, "structure": {"origin_choice": 2, "cell": {"a": 16.068}, "sites": [["K", "16c", 0, 0, 0], ["K", "48f", 0.4025, 0.125, 0.125], ["Al", "8a", 0.125, 0.125, 0.125], ["Sb", "32e", 0.2252, 0.2252, 0.2252]], "relaxed_in": "r²SCAN+rVV10", "starting_structure": "a guess, made by putting other elements into another crystal's structure, and relaxing or resizing it with learned potentials"}, "ground_state": {"method": "r²SCAN+rVV10", "program": "dft", "energy_above_hull_meV_per_atom": 29, "magnetic_order": "ferromagnetic", "kind_of_order_is_decided_in_this_method": false}, "notes_on_the_results": {"notes": ["Among the atoms of Sb, Vzz lies along 4 different directions.", "By Löwdin's projections, Sb's p orbital along the axis of Vzz holds 1.27 electrons, and the two across it 1.58 each on average. These counts move charge from anions to cations, so they compare only between sites with like neighbours, and to about 0.03 electron. In our tests such counts followed large changes of a gradient, but not always those of about 10%.", "At K1 and K2, a coarser mesh of k-points may change the gradient by up to a quarter, or by 0.04 × 10²¹ V/m² where it is small.", "The remaining notes are on the crystal's structure and ground state.", "The magnetic order is undecided, since a rougher run with opposed spins, which are slight within the atomic spheres, ended near or below parallel spins and wasn't followed up. DFT often gives a metal weak moments that the real one lacks, so this one's may not be real.", "The ground state's Fermi level lies less than 0.1 eV below a gap of about 0.6 eV, with 2 holes between them for every 26 atoms.", "The moments vanish in a run with spin–orbit coupling, so the magnetic order that is given may exist only without it."]}, "run_times": {"this_property": ["r²SCAN+rVV10 single point with electric field gradients, 2 runs (26 atoms, spin-polarised): 59 s (5×5×5 k-mesh) and 66 s (4×4×4 k-mesh) on 16 vCPUs (Intel Xeon).", "r²SCAN+rVV10 single point (26 atoms, 5×5×5 k-mesh, spin-polarised): 98 s on 16 vCPUs (Intel Xeon).", "Together these used 59 vCPU-minutes."]}}